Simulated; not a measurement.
{"formula": "Bi2PaMoO8", "space_group": "Cmmm", "property": "band gap", "method": {"name": "HSE06, without phonons or spin–orbit coupling", "program": "dft", "known_error": "In our one test on a magnet of a 4d or 5d metal HSE06's gap was about 2 eV wider than the measured one, and in 44 magnetic insulators of 3d metals it missed by 0.7 eV on average."}, "notes": ["Whether the gap is direct is judged in the zone of the magnetic cell, which is twice as large as the crystal's primitive cell and folds its bands.", "Spin–orbit coupling, which is left out, may narrow this gap, as it does those of UO₃'s forms by 0.4 to 1.0 eV (Wei et al., 2025).", "Without it, HSE06's gaps for four of those are 0.3 to 1.3 eV wider than the measured ones.", "An atomic sphere holds only a third to three quarters of a 4d or 5d ion's spin.", "The remaining notes are on the crystal's structure and ground state.", "Few compounds of Pa have been made, so a missing competing phase is likelier than usual.", "r²SCAN can choose the wrong magnetic order, or give one to a crystal that really has none."], "values": {"band_gap_eV": 1.86, "gap_type": "indirect", "least_direct_gap_eV": 1.98, "band_gap_with_spin_orbit_eV": null, "sizes_of_the_largest_moments_within_atomic_spheres_μB": {"Mo": 0.47}}, "structure": {"cell": {"a": 7.361, "b": 7.333, "c": 6.738}, "sites": [["Bi", "4k", 0, 0, 0.255], ["Pa", "2b", 0.5, 0, 0], ["Mo", "2c", 0.5, 0, 0.5], ["O", "4g", 0.1952, 0, 0], ["O", "4h", 0.2513, 0, 0.5], ["O", "8n", 0, 0.3217, 0.2571]], "relaxed_in": "r²SCAN", "starting_structure": "a calculated one from the Alexandria database"}, "ground_state": {"method": "r²SCAN", "program": "dft", "energy_above_hull_meV_per_atom": 141, "band_gap_eV": 0.83, "band_gap_with_spin_orbit_eV": 0.71, "magnetic_order": "antiferromagnetic"}, "notes_on_the_results": {"notes": ["HSE06 with spin–orbit coupling isn't set up here for magnets. The change that the coupling makes in r²SCAN would leave a gap of 1.74 eV, but what it does to this partly filled shell there needn't hold in HSE06."]}, "run_times": {"this_property": ["HSE06 single point with band energies (24 atoms, 24 k-points, bands at 8 k-points, spin-polarised): 4.1 min on 16 vCPUs (AMD EPYC)."]}}